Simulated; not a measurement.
{"formula": "Sr2GeSe4", "space_group": "Ama2", "property": "point defect", "of": {"defect": "Se vacancy", "site": ["Se", "8c", 0.0605, 0.2828, 0.1435]}, "method": {"name": "HSE06 supercell at one k-point, with the atoms held where r²SCAN+rVV10 left them after a search in PBEsol, and corrected for its size", "program": "VASP 6.6.1, with our DFT code for the band gap and the permittivities, and pydefect 0.10.1 for the correction", "known_error": "Seven anion vacancies' levels were 0.5 eV from measured ones on average."}, "notes": ["The remaining notes are on the crystal's structure and ground state.", "The gap in r²SCAN+rVV10 is typically 20 to 30% too narrow, by our tests."], "caution": "Some of these results are doubtful; see the notes after them.", "structure": {"cell": {"a": 10.277, "b": 10.537, "c": 7.426}, "sites": [["Sr", "4a", 0, 0, 0], ["Sr", "4b", 0.25, 0.1921, 0.4456], ["Ge", "4b", 0.25, 0.2749, 0.9635], ["Se", "4b", 0.25, 0.0763, 0.8119], ["Se", "4b", 0.25, 0.4312, 0.7342], ["Se", "8c", 0.0605, 0.2828, 0.1435]], "relaxed_in": "r²SCAN+rVV10", "starting_structure": "a measured one from the Crystallography Open Database"}, "values": {"host_band_gap_eV": 2.7, "stable_charges": [2, 1, 0], "further_charges_may_be_stable": true, "transition_levels": [{"charges": "+2/+1", "above_valence_band_eV": 0.82, "below_conduction_band_eV": 1.88}, {"charges": "+1/0", "above_valence_band_eV": 0.92, "below_conduction_band_eV": 1.78}]}, "ground_state": {"method": "r²SCAN+rVV10", "program": "our DFT code", "energy_above_hull_meV_per_atom": 0, "magnetic_order": "none"}, "notes_on_the_results": {"notes": ["Charges from +2 to 0 were calculated, in a supercell of 56 atoms whose images lie 12.7 Å apart. There, at one mean-value k-point, away from Γ, VASP relaxed seven defect structures with PBEsol, and then, with r²SCAN+rVV10, the best at each charge that the defect held. A relaxation stops, often at its first step in the second functional, once it is predicted to gain under 4 meV more in the first or 8 meV in the second, and that gain is counted. One that runs out of steps may have up to 50 meV left. The size correction (after Kumagai and Oba) uses a static permittivity of 10.8 to 11.2 by axis. Of three sites it is on the one that is lowest at a charge of +2, by 0.03 and 0.24 eV in PBEsol. Its other charges were started only there, and on another site its levels may differ.", "VASP then ran HSE06 on three of the defect's structures and on the perfect cell, with the atoms held. Those are the states that were stable in r²SCAN or might become so, and the hybrid hasn't tested any other charge. The valence-band top is the perfect cell's highest level, moved by r²SCAN's step from its k-point to the true top, and the gap of 2.7 eV is HSE06's by our DFT code.", "As the Fermi level rises through the gap, the defect's charge seems to go from +2 to +1, then 0. (+2/+1) lies 0.82 eV above the valence-band top and 1.88 eV below the conduction-band bottom. (+1/0) lies 0.92 eV above the valence-band top and 1.78 eV below the conduction-band bottom. No negative state was found to be stable in the gap.", "Counting from the valence-band top, the study from r²SCAN+rVV10's energies, in the same gap, has (+2/+1) at 0.70 eV; (+1/0) at 0.88 eV.", "At a charge of +2, its nearest Ge (at first 2.36 Å away) moves about 0.7 Å outwards. At a charge of +1, with one unpaired electron and 75% of the atoms' spin on one Ge and two Se, its nearest Ge (at first 2.36 Å away) moves about 0.1 Å outwards. At a charge of 0, its nearest Ge (at first 2.36 Å away) moves about 0.3 Å inwards.", "No run was made at a negative charge, since the search stops where PBEsol shows no level of the defect's own for more electrons, so such a state isn't ruled out.", "The study in r²SCAN has these doubts, which the hybrid hasn't tested. A separate search, for the crystal's doping limits, found this defect lower, with a formation energy at the valence-band top of 6.32 eV at a charge of −2, though perhaps on another site. So a stable charge or a level may be missing or wrong here.", "The charge +1 is stable by only 0.05 eV, which is within this method's error, so it may not be stable at all. HSE06 often makes so wide a gap too narrow, by a few tenths of an eV or, in the widest, by over 2 eV, so levels may lie further from one edge or both than is given, and one just inside the true gap may be missed."]}, "run_times": {"this_property": ["Our DFT code, r²SCAN single point, 2 runs (14 atoms): 21 s (32 k-points) and 46 s (96 k-points) on 4 vCPUs (Intel Xeon Platinum 8488C).", "Our DFT code, r²SCAN single point with band energies (14 atoms, 32 k-points, bands at 54 k-points): 19 s on 16 vCPUs (AMD EPYC).", "Our DFT code, r²SCAN single point with band energies, 2 runs (14 atoms): 19 s (32 k-points, bands at 8 k-points) and 31 s (63 k-points, bands at 4 k-points) on 4 vCPUs (AMD EPYC).", "Our DFT code, HSE06 single point with band energies (14 atoms, 32 k-points, bands at 1 k-point): 2.8 min on 16 vCPUs (AMD EPYC).", "Our DFT code, r²SCAN DFPT Γ-point phonons, permittivity and Born charges with their ground state (14 atoms, 48 k-points, further k-points of its own for the field's response): 1.7 min on 16 vCPUs (AMD EPYC).", "pydefect, finite-size charge corrections, 10 runs: 2 to 3 s each on 4 vCPUs, summing to 22 s.", "Its runs, timed or not, include those on the perfect crystal, and the semilocal search for the defect's structures."]}}